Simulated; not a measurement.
{"material": "amorphous Sb₃₂Ga₂₈Te₄₀", "family": "selector and phase-change alloys", "design": {"base": "Sb", "second": "Te", "second_percent": 40, "third": "Ga", "third_percent": 28, "fourth": null, "fourth_percent": 0}, "nominal_atomic_percent": {"Ga": 28.0, "Sb": 32.0, "Te": 40.0}, "method": "A learned potential (a NEP) cooled 6 melts of about 100 atoms (starting temperature 1200 K) at 0.7 K/ps, under 0.3 GPa, and another, PET-MAD, annealed them. r²SCAN+rVV10 then relaxed each glass's atoms and volume at 0 K. The melts were cooled under a load, which was chosen to bring six trial glasses near their measured densities. So fast a quench leaves more disorder than a real glass has, and the composition may really crystallise or unmix. VASP then calculated the cells in r²SCAN+rVV10 at one k-point, without spin. A cell counts as relaxed if no force is over 0.15 eV/Å. A learned potential proposes how the ions follow a strain or a field, and directions in which it slides are pinned. That can leave one cell's modulus a fifth too high. The moduli are Voigt's averages, an upper bound. Neighbours are counted within 0.4 Å of the sum of their covalent radii but not across four-membered rings, and their means are over the atoms. The mean bond length averages each kind of bond's median. The formation energy is from the elements' crystals and molecules, whose runs had their own cutoff and k-meshes, with no correction. The electrons' responses are plain r²SCAN's. The spectrum is of independent electrons on a finer mesh, with the empty bands raised by HSE06's shift. Tauc's line is fitted where α is 100,000 to 400,000 per cm. The index is at 1550 nm, from that spectrum alone. The index leaves out the defects' absorption, below the Tauc gap or under 0.25 eV in r²SCAN. A nearly gapless cell's index can be a fifth from the others'.", "check_against_measurements": {"summary": "Against measurements on chalcogenide films and glasses, this method's mean error, and its root-mean-square error in a change, were: density 3% low and 4% (32 cases, and 1 with no value); Young's modulus 14% low and 20% (32 cases); index 7% high and 11% (18 cases); dielectric constant κ 4% high and 24% (8 cases, and 2 with no value); Tauc gap 22% low and 29% (27 cases). Over amorphous materials of all sorts, they were 1% high and 2% for 50 bond lengths, and 1% high and 13% for 53 coordination numbers. Between like materials the Tauc gap did no better than predicting no change. There were too few cases to judge dielectric constant κ. No formation energy or thermal conductivity was compared.", "properties": {"density": {"bar": "met", "least_change_taken_as_resolved": "10%"}, "Young's modulus": {"bar": "missed, with an error in a change of 20%, against a bar of 13% and 44% for predicting no change", "least_change_taken_as_resolved": "22%"}, "refractive index": {"bar": "missed, with an error in a change of 11%, against a bar of 3.5% and 22% for predicting no change", "least_change_taken_as_resolved": "13%"}, "mean bond length": {"bar": "missed, with an error in a change of 2.7% among films, against a bar of 2% and 22% for predicting no change", "least_change_taken_as_resolved": "4%"}, "mean coordination number": {"bar": "missed, with an error in a change of 13% (15% among films), against a bar of 10% and 69% for predicting no change", "least_change_taken_as_resolved": "17%"}}, "failed": {"Tauc gap, between like materials": "an error in a change of 29%, against a bar of 9% and 24% for predicting no change"}}, "remarks": ["Tauc's line is fitted to the cells' mean r²SCAN spectrum of independent electrons, raised by that much, where α is 100,000 to 400,000 cm⁻¹."], "caution": "Some of these results are doubtful; see the notes after them.", "density_g_per_cm3": {"mean": 5.626, "standard_error": 0.03, "cells": 6}, "youngs_modulus_gpa": {"mean": 31.389, "standard_error": 1.339, "cells": 6}, "refractive_index": {"mean": 4.404, "standard_error": 0.086, "cells": 4}, "static_dielectric_constant": {"mean": 29.265, "standard_error": 0.744, "cells": 3}, "tauc_gap_ev": {"mean": 0.624, "standard_error": 0.046, "cells": 4}, "mean_coordination": {"mean": 3.19, "standard_error": 0.024, "cells": 6}, "mean_bond_length_angstrom": {"mean": 2.742, "standard_error": 0.002, "cells": 6}, "formation_energy_ev_per_atom": {"mean": -0.13, "standard_error": 0.004, "cells": 6}, "reuss_lower_bound_on_youngs_modulus_gpa": 29.822, "neighbours": {"Ga": {"Ga": {"number": 0.119, "median_distance_angstrom": 2.495}, "Sb": {"number": 0.78, "median_distance_angstrom": 2.689}, "Te": {"number": 3.03, "median_distance_angstrom": 2.667}}, "Sb": {"Ga": {"number": 0.682, "median_distance_angstrom": 2.689}, "Sb": {"number": 1.917, "median_distance_angstrom": 2.903}, "Te": {"number": 0.641, "median_distance_angstrom": 2.885}}, "Te": {"Ga": {"number": 2.121, "median_distance_angstrom": 2.667}, "Sb": {"number": 0.512, "median_distance_angstrom": 2.885}}}, "spectrum": {"note": "Near and below the gap it includes the defect states that so fast a quench leaves.", "photon_energy_ev": [0.1, 0.6, 1.1, 1.6, 2.1, 2.6, 3.1, 3.6], "epsilon_2": [0.0, 4.057, 6.43, 11.134, 14.459, 16.014, 16.162, 15.227]}, "notes_on_the_results": {"remarks": ["Cell 1 gave no response to a field. Its ε∞ was very uneven or far too large, as a level in the gap can make it, and is left out.", "Cell 3's response to a field is kept, but is doubtful. Its gap in r²SCAN is under 0.25 eV on the spectrum's finer mesh, and defect levels often inflate such a cell's ε∞, which here is 18.7.", "Where a cell's gap on that mesh is over 0.25 eV, ε∞ is 16.0, 18.2.", "HSE06's highest filled and lowest empty levels at Γ, which may be a defect's, lie 0.70, 0.67, 0.56, 0.79 eV apart in the cells. It puts the six levels on each side of the gap 0.26 eV further apart, on average, than r²SCAN does.", "The cells' own indices are 4.348, 4.393, 4.644, 4.233, and those cells' mean density is 5.609 g/cm³.", "These cells' mean spectrum absorbs at the index's wavelength (α is about 50,000 cm⁻¹), so that figure is the real part."]}, "run_times": ["melt and quench on a learned NEP in LAMMPS, and an anneal on PET-MAD-S 1.6, 6 runs (100 atoms): 955 to 1,121 s each on 4 vCPUs (AMD EPYC).", "r²SCAN+rVV10 relaxation in VASP, 6 runs (100 atoms): 695 to 1,525 s each on 16 vCPUs (AMD EPYC).", "r²SCAN response to a field in VASP, 4 runs (100 atoms): 1,858 to 3,526 s each on 16 vCPUs (AMD EPYC, Intel Xeon).", "r²SCAN+rVV10 force constants in VASP, 4 runs (100 atoms): 500 to 783 s each on 16 vCPUs (AMD EPYC, Intel Xeon).", "r²SCAN+rVV10 elastic constants in VASP, 6 runs (100 atoms): 736 to 1,476 s each on 16 vCPUs (AMD EPYC, Intel Xeon).", "HSE06 levels in VASP, 4 runs (100 atoms): 152 to 283 s each on 16 vCPUs (AMD EPYC).", "r²SCAN optical spectrum in VASP, 4 runs (100 atoms): 439 to 689 s each on 16 vCPUs (AMD EPYC, Intel Xeon)."]}